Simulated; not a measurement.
{"formula": "YScAu2", "space_group": "Amm2", "property": "relaxed structure and formation energy", "method": {"name": "r²SCAN", "program": "our DFT code", "known_error": "On alloys and other crystals with few anions or none in our tests, it missed measured formation enthalpies by 0.05 eV per atom and volumes by 1.5% on average. Its competing phases and elements may have used any of our builds. Put on one zero, their energies agreed within 0.13 meV per atom in nine of ten, but about one magnetic run in fifty ended in another state."}, "notes": ["A learned potential took the relaxation's first steps, and DFT finished it. No distortion of lower symmetry was looked for, except any that an order of spins or orbitals brings, so the crystal may be unstable against one.", "The values with spin–orbit coupling rest on a further run, with no atom moved. All the others leave it out. In our tests on six compounds, our DFT code and VASP differed by 0.01 eV per atom on average in the coupling's effect on the formation energy.", "The hull is built from a list of measured and predicted phases of these elements, in the same method. Most of those were relaxed by a learned potential and then loosely by DFT, which in a few left the potential's cell as it was.", "In our tests the cohesive energies of 22 transition metals missed by 0.4 eV per atom on average, and a compound carries its elements' errors in proportion.", "The states at the Fermi level are averaged over about 0.1 eV.", "A label such as Au1 counts that element's sites, in the structure's order.", "The formation energy is relative to hcp Y (ferromagnetic in r²SCAN, unlike the real metal; the moments lower that metal by about 40 meV per Y atom), hcp Sc (ferromagnetic in r²SCAN, unlike the real metal; the moments lower that metal by about 40 meV per Sc atom) and fcc Au.", "Our list of phases has no other structure of this formula, so none was compared."], "caution": "Some of these results are doubtful; see the notes after them.", "structure": {"cell": {"a": 4.55, "b": 3.594, "c": 10.735}, "sites": [["Y", "2a", 0, 0, 0], ["Sc", "2b", 0.5, 0, 0.2804], ["Au", "2a", 0, 0, 0.7304], ["Au", "2b", 0.5, 0, 0.5553]], "relaxed_in": "r²SCAN", "before_relaxation": {"source": "a calculated one from the Alexandria database", "space_group": "Amm2", "cell": {"a": 4.601, "b": 3.589, "c": 10.828}, "sites": [["Y", "2a", 0, 0, 0], ["Sc", "2b", 0.5, 0, 0.2816], ["Au", "2a", 0, 0, 0.7314], ["Au", "2b", 0.5, 0, 0.5553]]}}, "values": {"formation_energy_eV_per_atom": -0.882, "energy_above_hull_meV_per_atom": 27, "cohesive_energy_eV_per_atom": 4.63, "band_gap_eV": 0.0, "states_at_fermi_level_per_eV_per_atom": 0.79, "unenhanced_sommerfeld_coefficient_mJ_per_K2_per_mol_of_atoms": 1.87, "density_g_per_cm3": 9.99, "volume_Å3_per_atom": 21.94, "magnetic_order": "none", "formation_energy_with_spin_orbit_eV_per_atom": -0.926, "band_gap_with_spin_orbit_eV": 0.0, "states_at_fermi_level_with_spin_orbit_per_eV_per_atom": 0.75, "dimensions_of_bonding": 3, "is_polar": true, "nearest_neighbours_Å": {"Y–Au": 2.89, "Au–Au": 2.95, "Sc–Au": 2.95}, "neighbours": {"Y": "7 Au (1 at 2.89, 4 at 2.96 and 2 at 3.06 Å) and 2 Y at 3.59 Å", "Sc": "7 Au (5 at 2.95 and 2 at 3.01 Å) and 2 Sc at 3.59 Å", "Au1": "3 Y (1 at 2.89 and 2 at 3.06 Å), 4 Sc at 2.95 Å and 2 Au at 2.95 Å", "Au2": "2 Au at 2.95 Å, 3 Sc (1 at 2.95 and 2 at 3.01 Å) and 4 Y at 2.96 Å"}, "shortest_distances_of_other_pairs_Å": {"Y–Sc": 3.74}, "lowest_mixture_of_other_formulas": [{"formula": "YAu", "space_group": "Cmcm", "share_of_atoms": 0.5, "formation_energy_eV_per_atom": -0.957, "structure_is_from": "the Materials Project"}, {"formula": "ScAu", "space_group": "Cmcm", "share_of_atoms": 0.5, "formation_energy_eV_per_atom": -0.86, "structure_is_by_analogy": true}], "energy_above_that_mixture_meV_per_atom": 27}, "notes_on_the_results": {"notes": ["In a separate calculation of its elastic constants at 0 K, a strain lowered the structure's energy, so it came out mechanically unstable. These values are for it undistorted.", "The ScAu in the mixture lies 5 meV per atom below a measured form, which is in space group Pm-3m (COD 1510291).", "No lower state came from starting with parallel or opposed spins."]}, "run_times": {"relaxation_and_ground_state": ["The learned potential PET-MAD, first guess at the structure, which DFT may not use (4 atoms): 10 s on 4 vCPUs (Intel Xeon).", "Our DFT code, r²SCAN single point, 15 runs: from 8 s (4 atoms, 120 k-points, spin-polarised) to 54 s (8 atoms, 192 k-points, spin-polarised, light settings) on 4 vCPUs (Intel Xeon), summing to 7.2 min.", "Our DFT code, r²SCAN relaxation (4 atoms, 432 k-points, 5 steps): 20 s on 4 vCPUs (Intel Xeon).", "Our DFT code, r²SCAN relaxation (4 atoms, 2,700 k-points, 6 steps): 23 s on 16 vCPUs (Intel Xeon).", "Our DFT code, r²SCAN single point with band energies (4 atoms, 540 k-points, bands at 369 k-points): 22 s on 4 vCPUs (Intel Xeon).", "Our DFT code, r²SCAN single point with density of states (4 atoms, 1,944 k-points): 36 s on 4 vCPUs (Intel Xeon).", "Our DFT code, r²SCAN+SOC single point with density of states (4 atoms, 1,944 k-points): 66 s on 16 vCPUs (AMD EPYC).", "Together these used 58 vCPU-minutes."]}}